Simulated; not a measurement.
{"formula": "KPdPaSe3", "space_group": "Cmcm", "property": "band gap", "method": {"name": "HSE06, without phonons or spin–orbit coupling, but for the values that name the coupling", "program": "dft", "known_error": "In our three tests on gaps that end in an empty f level, HSE06 without spin–orbit coupling lay 0 to 1.1 eV above the measured optical gap."}, "notes": ["HSE06's band edges were sought on its k-mesh, at points where the ground state's bands lie at or near their edges, and where its own levels pointed to a narrower gap. So a place that symmetry doesn't fix is usually taken from those bands, and is only rough.", "The change that spin–orbit coupling makes to the gap is from HSE06 made self-consistent with it.", "Coordinates of k are in the reciprocal axes of the conventional cell.", "The remaining notes are on the crystal's structure and ground state.", "Few compounds of Pa have been made, so a missing competing phase is likelier than usual."], "values": {"band_gap_eV": 1.37, "gap_type": "indirect", "valence_top_at": "zone-boundary point k = (0, 1, 0)", "conduction_bottom_at": "near k = (0.33, 1, 0)", "least_direct_gap_eV": 1.52, "least_direct_gap_at": "zone-boundary point k = (0, 1, 0)", "band_gap_with_spin_orbit_eV": 1.21, "least_direct_gap_with_spin_orbit_eV": 1.36}, "structure": {"cell": {"a": 4.096, "b": 14.359, "c": 10.42}, "sites": [["K", "4c", 0, 0.25, 0.25], ["Pd", "4c", 0, 0.5336, 0.25], ["Pa", "4a", 0, 0, 0], ["Se", "4c", 0, 0.9275, 0.25], ["Se", "8f", 0, 0.3685, 0.5481]], "relaxed_in": "r²SCAN+rVV10", "starting_structure": "a calculated one from the Alexandria database"}, "ground_state": {"method": "r²SCAN+rVV10", "program": "dft", "energy_above_hull_meV_per_atom": 0, "band_gap_eV": 0.63, "band_gap_with_spin_orbit_eV": 0.44, "magnetic_order": "none"}, "notes_on_the_results": {"notes": ["The coupling changes the ground state's gap by at most a third, and on average narrows its direct gaps by under a third of the least one, so the bands are taken not to be inverted by it."]}, "run_times": {"this_property": ["HSE06 single point with band energies, 2 runs (12 atoms): 76 s (12 k-points, bands at 3 k-points) and 3.3 min (81 k-points, bands at 5 k-points) on 16 vCPUs.", "HSE06 single point (12 atoms, 48 k-points): 83 s on 16 vCPUs (AMD EPYC).", "HSE06+SOC single point (12 atoms, 48 k-points): 93 min on 32 vCPUs (Intel Xeon).", "Together these used 51 vCPU-hours."]}}